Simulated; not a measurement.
{"formula": "RbCuCl3", "space_group": "C2/c", "property": "effective masses", "method": {"name": "r²SCAN without spin–orbit coupling or phonons, as the bare bands' conductivity masses, averaged over each edge's carriers at 300 K", "program": "The DFT code and BoltzTraP2 26.3.1"}, "notes": ["A carrier's mass is the harmonic mean over directions.", "The distance to the next band is the least at one k-point, among the states within 0.1 eV of the edge.", "The masses are averaged over magnetic domains.", "The moments are held in their order, which a real crystal may have lost at 300 K. Another order, even of nearly the same energy, can halve or double a heavy mass.", "Values are capped at 50 mₑ. A heavier mass is only rough, and the interpolation's noise can make it far too light.", "The remaining notes are on the crystal's structure and ground state.", "A measured crystal that otherwise matches it is reported with a distortion to a lower symmetry, which the calculated one lacks.", "A real form can lie above another if it is made at high pressure or temperature. DFT can also misrank two forms, as r²SCAN puts rutile above anatase, and hcp Co above bcc.", "r²SCAN can choose the wrong magnetic order, or give one to a crystal that really has none."], "caution": "Some of these results are doubtful; see the notes after them.", "structure": {"cell": {"a": 12.109, "b": 6.925, "c": 12.366, "beta": 91.57}, "sites": [["Rb", "8f", 0.1667, 0.4758, 0.3729], ["Cu", "4a", 0, 0, 0], ["Cu", "4e", 0, 0.9505, 0.25], ["Cl", "8f", 0.0729, 0.1923, 0.1403], ["Cl", "8f", 0.0844, 0.2793, 0.6474], ["Cl", "8f", 0.1621, 0.0207, 0.9111]], "relaxed_in": "r²SCAN", "starting_structure": "a measured one from the Crystallography Open Database"}, "values": {"electron_mass_mₑ": 18, "electron_masses_by_direction_mₑ": {"at 16° from a": 9.2, "along b": 25, "at 16° from the normal to the ab plane": "over 50"}, "electron_density_of_states_mass_mₑ": 12, "effective_density_of_conduction_states_at_300_K_per_cm3": 1e+21, "distance_to_the_next_conduction_band_of_its_spin_eV": 0.0, "hole_mass_mₑ": 18, "hole_masses_by_direction_mₑ": {"at 9° from c": 11, "at 9° from the normal to the bc plane": 19, "along b": 40}, "hole_density_of_states_mass_mₑ": 11, "effective_density_of_valence_states_at_300_K_per_cm3": 9.3e+20, "distance_to_the_next_valence_band_of_its_spin_eV": 0.0}, "ground_state": {"method": "r²SCAN", "program": "dft", "energy_above_hull_meV_per_atom": 9, "magnetic_order": "antiferromagnetic"}, "notes_on_the_results": {"notes": ["Electrons: 9.20 mₑ at 16° from a, 25.1 along b and 54 at 16° from the normal to the ab plane, with a harmonic mean of 17.9. Their density-of-states mass, with all bands and valleys, is 11.7 mₑ. At the edge's own wavevector, the next band of its spin lies 0.07 eV higher. Among the states within 0.1 eV of the edge, that vertical distance falls to zero.", "The gap of these bands, 1.04 eV, is well under HSE06's, 2.76, but HSE06 can overstate the gaps of such compounds, so either may be the nearer.", "The magnetic cell is twice as large as the crystal's primitive cell. That folds the bands, so the next band can be the same one, brought from another wavevector.", "The remaining notes are on the crystal's structure and ground state.", "The crystal's relaxation began in space group C2 with 20 atoms in the primitive cell, and ended within 0.03 Å of the higher symmetry of space group C2/c.", "The crystal lies 9 meV per atom above another structure of this formula, one from the Materials Project in space group I4/mcm.", "Without a U, the gap in r²SCAN of a compound with moments on an open d shell can be several times too narrow."], "on_the_method": {"known_error": "We have no test on magnets or on bands as narrow as its electrons' and holes', whose masses depend strongly on the functional, and whose real carriers often hop as small polarons."}}, "run_times": {"this_property": ["r²SCAN single point with band energies, 10 runs (40 atoms, 54 k-points, spin-polarised): from 67 s (bands at 1 k-point) to 7.0 min (bands at 160 k-points) on 16 vCPUs (AMD EPYC), summing to 45 min.", "BoltzTraP2, band interpolation and Boltzmann transport (40 atoms, 28 bands, 466 irreducible k-points): 5 s on 4 vCPUs (Intel Xeon).", "Together these used 12 vCPU-hours."]}}